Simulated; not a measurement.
{"formula": "Cs3Bi2Br9", "space_group": "P-3m1", "property": "refractive index and optical absorption", "method": {"name": "r²SCAN with spin–orbit coupling, by independent particles, with the shift that would give HSE06's gap without the coupling, and without excitons, local fields or phonons", "program": "dft", "known_error": "In our tests it missed 15 measured gaps of compounds of Tl, Pb or Bi by 0.4 eV on average, mostly too low, and eight refractive indices were 4% too high."}, "notes": ["Each transition is smeared by 0.1 eV, which limits how well an onset is placed.", "The remaining notes are on the crystal's structure and ground state.", "Without spin–orbit coupling, the gap in r²SCAN+rVV10 of a compound of Pb, Bi or Po can be far wider than the real one, as it is in PbTe and Bi₂Te₃.", "With spin–orbit coupling a gap in r²SCAN+rVV10 is usually too narrow, so it needn't be nearer the real one than the gap without."], "values": {"refractive_index_at_long_wavelengths": 2.13, "electronic_permittivity": 4.52, "refractive_index_at_589_nm": 2.37, "refractive_index_at_589_nm_by_polarisation": {"across c": 2.37, "along c": 2.38}, "birefringence_at_long_wavelengths": 0.002, "birefringence_at_589_nm": 0.016, "abbe_number": null, "onset_of_direct_absorption_at_1_per_μm_eV": 2.42, "onset_above_band_gap_eV": 0.16, "onset_of_direct_absorption_at_10_per_μm_eV": 2.62, "direct_absorption_at_589_nm_per_μm": 0, "efficiency_of_an_ideal_solar_cell_0.5_μm_thick_by_direct_absorption_percent": 12.9}, "structure": {"cell": {"a": 7.896, "c": 9.795}, "sites": [["Cs", "1a", 0, 0, 0], ["Cs", "2d", "1/3", "2/3", 0.3359], ["Bi", "2d", "1/3", "2/3", 0.8067], ["Br", "3e", 0.5, 0, 0], ["Br", "6i", 0.1638, 0.8362, 0.6591]], "relaxed_in": "r²SCAN+rVV10", "starting_structure": "a calculated one from the Materials Project"}, "measured": ["The measured optical gap is 2.58 eV, from a Tauc plot, at room temperature, by diffuse reflectance, on a powder, taken here to be of the form with space group P-3m1 (Krajewska et al., Chemical Science, 2021).", "Another published value of the optical gap is 2.84 eV, at the exciton peak, at room temperature, by spectroscopic ellipsometry, on a single crystal, taken here to be of the form with space group P-3m1 (Valastro et al., Advanced Optical Materials, 2024).", "A measured optical gap includes the effect of vibrations, which usually narrow it, by as much as 1 eV in the widest gaps. The exciton's binding lowers it too, and only some calculations include that. It can lie above a calculated one where the gap is indirect or forbidden, or where it is read from a Tauc plot, which depends on the kind of transition that is assumed."], "ground_state": {"method": "r²SCAN+rVV10", "program": "dft", "energy_above_hull_meV_per_atom": 0, "magnetic_order": "none"}, "notes_on_the_results": {"notes": ["Every transition is moved up by 0.34 eV, which without the coupling would make the least direct gap 3.14 eV, as in HSE06. The coupling narrows r²SCAN's least direct gap by 0.72 eV, to 2.08 eV, which the shift makes 2.42 eV. It narrows r²SCAN's band gap by 0.86 eV, and the same change turns the 3.12 eV in HSE06 into 2.26 eV.", "All polarisations reach 1 per μm together, at 2.42 eV.", "Up to 9 eV, the mean ε₂, smoothed by 0.1 eV, has peaks of 3.1 at 3.1 eV, 4.5 at 4.3 eV and 4.2 at 8.3 eV.", "The mean index rises by 0.4224 from 656 to 486 nm, for an Abbe number of 3.3, which doesn't count, since the crystal absorbs at or near those wavelengths.", "Sunlight (AM1.5G) offers 9.6 mA/cm² above the band gap of 2.26 eV, of which a film 500 nm thick on a mirror, with no reflection at its front, absorbs 7.2 by direct transitions. With only the radiative loss of a perfect absorber with that gap, a film's efficiency would be 12.9%.", "Without the coupling, by the same functional and shift, absorption would reach 1 per μm at 3.20 eV, which is 0.08 eV above its band gap of 3.12 eV; the spread between polarisations would be 0.23 eV; the index at 589 nm would be 2.19; the Abbe number would be 10.0; a film's efficiency would be 2.8%.", "The remaining notes are on the crystal's structure and ground state.", "The crystal's relaxation began in space group C2/c with 28 atoms in the primitive cell, and ended within 0.03 Å of the higher symmetry of space group P-3m1."]}, "run_times": {"this_property": ["r²SCAN single point, 2 runs (14 atoms): 10 s (18 k-points) and 18 s (100 k-points) on 4 vCPUs (AMD EPYC).", "r²SCAN single point with band energies (14 atoms, 18 k-points, bands at 45 k-points): 8 s on 16 vCPUs (AMD EPYC).", "r²SCAN single point with band energies (14 atoms, 18 k-points, bands at 15 k-points): 17 s on 4 vCPUs (AMD EPYC).", "HSE06 single point with band energies (14 atoms, 18 k-points, bands at 4 k-points): 32 s on 16 vCPUs (AMD EPYC).", "r²SCAN+SOC single point with band energies (14 atoms, 18 k-points, with a search for the band edges over many further k-points): 13 s on 16 vCPUs (AMD EPYC).", "r²SCAN+SOC single point with independent-particle optics (14 atoms, 4×4×4 k-mesh, 12×12×12 k-mesh for the optics, 298 bands): 14 min on 16 vCPUs (AMD EPYC).", "r²SCAN single point with independent-particle optics (14 atoms, 4×4×4 k-mesh, 12×12×12 k-mesh for the optics, 149 bands): 64 s on 16 vCPUs (AMD EPYC).", "r²SCAN single point with independent-particle optics (14 atoms, 36 k-points, 149 bands, k·p interpolation between the k-points): 45 s on 4 vCPUs (AMD EPYC).", "Together these used 4.4 vCPU-hours."]}}